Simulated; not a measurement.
{"formula": "Ca2N", "space_group": "R-3m", "property": "the elastic constants, and the bulk, shear and Young's moduli", "method": {"name": "small strains, starting from the crystal as relaxed in LAK", "program": "VASP 6.6.1", "run_in": "LAK", "as_run": ["VASP strained the relaxed crystal, in LAK."], "by_quantity": ["bulk modulus: LAK, Hill's mean"], "in_general": "The cell is strained slightly along each independent direction, its atoms are relaxed, and the elastic constants are read from the stresses, in the ground state's own method and magnetic order. The moduli are Hill's means for a dense polycrystal at 0 K. They say how a perfect crystal gives at first, and nothing of when it yields or breaks. Our DFT code, VASP or ABINIT gives the forces and stresses, and our own scripts fit the constants to them. Outside our DFT code they also relax the atoms, and they correct VASP's stress for its cutoff."}, "notes": ["VASP strained the relaxed crystal, in LAK."], "caution": "Some of these results are doubtful; see the notes after them.", "structure": {"cell": {"a": 3.609, "c": 19.364}, "sites": [["Ca", "6c", 0, 0, 0.269], ["N", "3a", 0, 0, 0]], "relaxed_in": "LAK", "starting_structure": "a measured one from the Crystallography Open Database"}, "values": {"bulk_modulus_in_GPa": 37, "shear_modulus_in_GPa": 16, "Young's_modulus_in_GPa": 42}, "notes_on_the_results": {"notes": ["Elastic constants in GPa (atoms relaxed under strains of about 2%, x along a and y in the plane of a and b): C₁₁ = 110, C₁₂ = 29.5, C₁₃ = 5.7, C₃₃ = 58.7, C₄₄ = 3.1, C₁₄ = −1.1.", "A polycrystal, by Hill's mean: bulk modulus 37.3 GPa, shear modulus 15.9 GPa, Young's modulus 41.8 GPa, Poisson's ratio 0.31. The crystal is so anisotropic that the mean is only a rough guide, since Reuss's and Voigt's bounds put the shear modulus between 6.8 and 25.1 GPa."]}, "run_times": {"this_calculation": ["The learned potential PET-OMat, finite-difference Hessian to precondition DFT's relaxation, 4 runs (3 atoms): 9 to 12 s each on 4 vCPUs (Intel Xeon), summing to 39 s.", "VASP, LAK relaxation in a fixed cell for the elastic constants, 4 runs (3 atoms, 20×20×20 k-mesh): from 23 min (3 steps) to 29 min (4 steps) on 32 vCPUs, summing to 1.8 h.", "Together these used 57 vCPU-hours."]}}